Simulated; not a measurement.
{"formula": "AlPO4", "space_group": "C2", "property": "electric field gradients and quadrupole couplings", "method": {"name": "r²SCAN", "program": "dft", "known_error": "In our tests on 74 crystals, 83 quadrupole couplings of various elements lay typically 10% from the measured ones, and within 25% four times in five, though small ones can be far off."}, "notes": ["The gradients are for atoms at rest. Vzz is the tensor's principal value of largest size. A coupling is the size of eQVzz/h, for the isotope's tabulated quadrupole moment Q (Stone, IAEA, INDC(NDS)-0833, 2021). A site's number counts its element's sites in the structure's order.", "The remaining notes are on the crystal's structure and ground state.", "A real form can lie above another if it is made at high pressure or temperature. DFT can also misrank two forms, as r²SCAN puts rutile above anatase, and hcp Co above bcc.", "The gap in r²SCAN is typically 20 to 30% too narrow, by our tests."], "caution": "Some of these results are doubtful; see the notes after them.", "values": {"sites": {"Al1": {"Vzz_1e21_V_per_m2": 0.36, "asymmetry": 0.64, "Vzz_axis": "at 38° to its shortest bond (to O)", "isotope": "27Al", "quadrupole_coupling_size_MHz": 1.28, "highest_NQR_line_MHz": 0.36}, "Al2": {"Vzz_1e21_V_per_m2": 0.69, "asymmetry": 0.45, "Vzz_axis": "towards a neighbouring O", "isotope": "27Al", "quadrupole_coupling_size_MHz": 2.45, "highest_NQR_line_MHz": 0.707}, "Al3": {"Vzz_1e21_V_per_m2": 0.67, "asymmetry": 0.91, "Vzz_axis": "at 73° to its shortest bond (to O)", "isotope": "27Al", "quadrupole_coupling_size_MHz": 2.38, "highest_NQR_line_MHz": 0.639}, "P1": {"Vzz_1e21_V_per_m2": 0.26, "asymmetry": 0.84}, "P2": {"Vzz_1e21_V_per_m2": 0.88, "asymmetry": 0.67}, "P3": {"Vzz_1e21_V_per_m2": 0.86, "asymmetry": 0.81}, "O1": {"Vzz_1e21_V_per_m2": 10.7, "asymmetry": 0.13, "isotope": "17O", "quadrupole_coupling_size_MHz": 6.6, "highest_NQR_line_MHz": 1.97}, "O2": {"Vzz_1e21_V_per_m2": 10.7, "asymmetry": 0.09, "isotope": "17O", "quadrupole_coupling_size_MHz": 6.65, "highest_NQR_line_MHz": 1.99}, "O3": {"Vzz_1e21_V_per_m2": 10.8, "asymmetry": 0.06, "isotope": "17O", "quadrupole_coupling_size_MHz": 6.68, "highest_NQR_line_MHz": 2.0}, "O4": {"Vzz_1e21_V_per_m2": 10.6, "asymmetry": 0.16, "isotope": "17O", "quadrupole_coupling_size_MHz": 6.54, "highest_NQR_line_MHz": 1.95}, "O5": {"Vzz_1e21_V_per_m2": 10.3, "asymmetry": 0.13, "isotope": "17O", "quadrupole_coupling_size_MHz": 6.35, "highest_NQR_line_MHz": 1.9}, "O6": {"Vzz_1e21_V_per_m2": 10.5, "asymmetry": 0.14, "isotope": "17O", "quadrupole_coupling_size_MHz": 6.5, "highest_NQR_line_MHz": 1.94}, "O7": {"Vzz_1e21_V_per_m2": 10.4, "asymmetry": 0.14, "isotope": "17O", "quadrupole_coupling_size_MHz": 6.42, "highest_NQR_line_MHz": 1.92}, "O8": {"Vzz_1e21_V_per_m2": 10.7, "asymmetry": 0.1, "isotope": "17O", "quadrupole_coupling_size_MHz": 6.61, "highest_NQR_line_MHz": 1.98}, "O9": {"Vzz_1e21_V_per_m2": 10.4, "asymmetry": 0.13, "isotope": "17O", "quadrupole_coupling_size_MHz": 6.42, "highest_NQR_line_MHz": 1.92}, "O10": {"Vzz_1e21_V_per_m2": 10.4, "asymmetry": 0.17, "isotope": "17O", "quadrupole_coupling_size_MHz": 6.41, "highest_NQR_line_MHz": 1.91}, "O11": {"Vzz_1e21_V_per_m2": 10.5, "asymmetry": 0.09, "isotope": "17O", "quadrupole_coupling_size_MHz": 6.52, "highest_NQR_line_MHz": 1.95}, "O12": {"Vzz_1e21_V_per_m2": 10.7, "asymmetry": 0.07, "isotope": "17O", "quadrupole_coupling_size_MHz": 6.59, "highest_NQR_line_MHz": 1.98}}}, "structure": {"cell": {"a": 16.654, "b": 5.137, "c": 13.597, "beta": 91.37}, "sites": [["Al", "4c", 0.0494, 0, 0.2313], ["Al", "4c", 0.1481, 0.6058, 0.5367], ["Al", "4c", 0.168, 0.4881, 0.9146], ["P", "4c", 0.054, 0.4998, 0.7307], ["P", "4c", 0.1458, 0.9886, 0.0388], ["P", "4c", 0.165, 0.1054, 0.4127], ["O", "4c", 0.014, 0.6831, 0.2419], ["O", "4c", 0.0262, 0.2185, 0.7412], ["O", "4c", 0.0769, 0.5488, 0.6245], ["O", "4c", 0.0806, 0.0503, 0.1117], ["O", "4c", 0.1321, 0.9152, 0.4884], ["O", "4c", 0.1274, 0.5463, 0.7981], ["O", "4c", 0.1335, 0.7125, 0.9997], ["O", "4c", 0.1315, 0.0431, 0.3105], ["O", "4c", 0.1398, 0.1786, 0.9524], ["O", "4c", 0.1401, 0.3811, 0.441], ["O", "4c", 0.2281, 0.013, 0.0907], ["O", "4c", 0.2437, 0.5829, 0.5902]], "relaxed_in": "r²SCAN", "starting_structure": "a calculated one from the Materials Project"}, "ground_state": {"method": "r²SCAN", "program": "dft", "energy_above_hull_meV_per_atom": 14, "magnetic_order": "none"}, "notes_on_the_results": {"notes": ["By Löwdin's projections, Al1's p orbital along the axis of Vzz holds 0.35 electrons, and the two across it 0.35 each on average; Al2's p orbital along the axis of Vzz holds 0.35 electrons, and the two across it 0.36 each on average; Al3's p orbital along the axis of Vzz holds 0.35 electrons, and the two across it 0.36 each on average. These counts move charge from anions to cations, so they compare only between sites with like neighbours, and to about 0.03 electron. In our tests an imbalance of under 0.2 electron followed the gradient poorly.", "Where the asymmetry is near 1, Vzz's sign and axis say little.", "The remaining notes are on the crystal's structure and ground state.", "The crystal lies 14 meV per atom above another structure of this formula, a measured one (COD 9010367) in space group P3_121."]}, "run_times": {"this_property": ["r²SCAN single point with electric field gradients (36 atoms, 80 k-points): 18 s on 16 vCPUs (AMD EPYC).", "r²SCAN single point (36 atoms, 80 k-points): 34 s on 16 vCPUs (AMD EPYC).", "Together these used 14 vCPU-minutes."]}}